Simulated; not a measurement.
{"formula": "ZrP2O7", "space_group": "Pa-3", "property": "relaxed structure and formation energy", "method": {"name": "r²SCAN", "program": "dft", "known_error": "On oxides and halides in our tests, it missed measured formation enthalpies by 0.07 eV per atom and volumes by 1% on average. Its competing phases and elements may have used any of our builds. Put on one zero, their energies agreed within 0.13 meV per atom in nine of ten, but about one magnetic run in fifty ended in another state."}, "notes": ["A learned potential took the relaxation's first steps, and DFT finished it. No distortion of lower symmetry was looked for, except any that an order of spins or orbitals brings, so the crystal may be unstable against one.", "The hull is built from a list of measured and predicted phases of these elements, in the same method. Most of those were relaxed by a learned potential and then loosely by DFT, which in a few left the potential's cell as it was.", "In our tests the cohesive energies of 22 transition metals missed by 0.4 eV per atom on average, and a compound carries its elements' errors in proportion.", "A label such as O1 counts that element's sites, in the structure's order.", "The formation energy is relative to ω-Zr (lower in r²SCAN than its usual form), black P (measured enthalpies usually start from red P or else from white P, which lies higher) and O₂ molecules.", "A real form can lie above another if it is made at high pressure or temperature. DFT can also misrank two forms, as r²SCAN puts rutile above anatase, and hcp Co above bcc.", "The gap in r²SCAN is typically 20 to 30% too narrow, by our tests."], "caution": "Some of these results are doubtful; see the notes after them.", "structure": {"cell": {"a": 8.469}, "sites": [["Zr", "4a", 0, 0, 0], ["P", "8c", 0.3928, 0.3928, 0.3928], ["O", "4b", 0.5, 0.5, 0.5], ["O", "24d", 0.0572, 0.7241, 0.4217]], "relaxed_in": "r²SCAN", "before_relaxation": {"source": "a calculated one from the Materials Project", "space_group": "Pa-3", "cell": {"a": 8.457}, "sites": [["Zr", "4a", 0, 0, 0], ["P", "8c", 0.393, 0.393, 0.393], ["O", "4b", 0.5, 0.5, 0.5], ["O", "24d", 0.0574, 0.7245, 0.4224]]}}, "values": {"formation_energy_eV_per_atom": -2.842, "energy_above_hull_meV_per_atom": 18, "cohesive_energy_eV_per_atom": 6.08, "band_gap_eV": 5.31, "gap_is_direct": false, "least_direct_gap_eV": 5.38, "density_g_per_cm3": 2.9, "volume_Å3_per_atom": 15.19, "magnetic_order": "none", "dimensions_of_bonding": 3, "is_polar": false, "nearest_neighbours_Å": {"P–O": 1.51, "Zr–O": 2.07}, "neighbours": {"Zr": "6 O at 2.07 Å [ZrO₆ octahedron]", "P": "4 O (3 at 1.51 and 1 at 1.57 Å)", "O1": "2 P at 1.57 Å (180° apart)", "O2": "1 P at 1.51 Å and 1 Zr at 2.07 Å (P–O–Zr 170°)"}, "lowest_mixture_of_other_formulas": [{"formula": "ZrP4O12", "space_group": "Pca2_1", "share_of_atoms": 0.567, "formation_energy_eV_per_atom": -2.578, "structure_is_from": "the Materials Project"}, {"formula": "Zr2O(PO4)2", "space_group": "Cmce", "share_of_atoms": 0.433, "formation_energy_eV_per_atom": -3.089, "structure_is_from": "the Materials Project"}], "energy_above_that_mixture_meV_per_atom": -43}, "measured": ["Measured: density 3.195 g/cm³ (X-ray).", "Measured: density 3.135 g/cm³ (cubic).", "Measured: volume 14.02 Å³/atom (diffraction)."], "notes_on_the_results": {"notes": ["Through its 6 O, Zr shares corners with 6 P. Through its 4 O, P shares corners with 3 Zr and 1 P (P–O–P 180°).", "The crystal lies 18 meV per atom above another structure of this formula, one built by analogy with a form of HfP₂O₇, in space group P2_1/c. That structure has a formation energy of −2.859 eV per atom and 15.0 Å³ per atom, and is listed with 40 atoms in its primitive cell. On its own mesh of k-points, that structure's gap is 5.2 eV in r²SCAN.", "The relaxed crystal is itself among the listed phases, one from the Materials Project, and the Materials Project or the COD lists a sample in its space group.", "No moments survive from a start with parallel spins.", "The band gap is indirect, from a point near k = (0.4, 0, 0.13) to Γ. The least direct gap lies at Γ. Here k is in the reciprocal axes of the conventional cell."]}, "run_times": {"relaxation_and_ground_state": ["The learned potential PET-MAD, first guess at the structure, which DFT may not use (40 atoms): 17 s on 4 vCPUs (AMD EPYC).", "r²SCAN single point, 2 runs (40 atoms): 7 s (3×3×3 k-mesh, spin-polarised) and 12 s (5×5×5 k-mesh) on 16 vCPUs (AMD EPYC).", "r²SCAN relaxation (40 atoms, 3×3×3 k-mesh, 4 steps): 7 s on 16 vCPUs (AMD EPYC).", "r²SCAN single point with band energies, 2 runs (40 atoms, 3×3×3 k-mesh): 9 s (bands at 21 k-points) and 12 s (bands at 31 k-points) on 16 vCPUs (AMD EPYC).", "Together these used 14 vCPU-minutes."]}}